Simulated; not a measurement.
{"formula": "RbAs2Se4", "space_group": "P-1", "property": "refractive index and optical absorption", "method": {"name": "r²SCAN+rVV10 by independent particles, moved to HSE06's gap, without excitons, local fields, phonons or spin–orbit coupling", "program": "dft", "known_error": "In our tests on 54 crystals with direct gaps over 1.2 eV, it missed the refractive index measured below the gap by 3% on average, while Abbe numbers were about a quarter too high, and absorption near the edge was often only half the measured."}, "notes": ["The onsets share the error of HSE06's gap. In our tests on 150 semiconductors to which it gave 1 to 4 eV, HSE06 missed the measured gap by 0.3 eV on average, and was up to about 1 eV too narrow in ionic ones.", "Coordinates of k are in the reciprocal axes of the conventional cell.", "The remaining notes are on the crystal's structure and ground state.", "The gap in r²SCAN+rVV10 is typically 20 to 30% too narrow, by our tests."], "values": {"refractive_index_at_long_wavelengths": 3.07, "electronic_permittivity": 9.44, "refractive_index_at_589_nm": 3.86, "refractive_index_at_589_nm_by_polarisation": {"at 25° from b": 2.96, "at 38° from c": 4.03, "at 25° from a": 4.44}, "birefringence_at_long_wavelengths": 0.708, "birefringence_at_589_nm": 1.475, "abbe_number": null, "onset_of_direct_absorption_at_1_per_μm_eV": 2.18, "onset_above_band_gap_eV": 0.35, "onset_of_direct_absorption_at_10_per_μm_eV": 2.26, "direct_absorption_at_589_nm_per_μm": 0, "efficiency_of_an_ideal_solar_cell_0.5_μm_thick_by_direct_absorption_percent": 15.4}, "structure": {"cell": {"a": 6.579, "b": 6.474, "c": 9.414, "alpha": 87.33, "beta": 80.6, "gamma": 76.07}, "sites": [["Rb", "2i", 0.1709, 0.1775, 0.0663], ["As", "2i", 0.1849, 0.1478, 0.5487], ["As", "2i", 0.3996, 0.5886, 0.3279], ["Se", "2i", 0.0642, 0.677, 0.2392], ["Se", "2i", 0.1508, 0.7948, 0.6063], ["Se", "2i", 0.4113, 0.598, 0.9066], ["Se", "2i", 0.4821, 0.0876, 0.7173]], "relaxed_in": "r²SCAN+rVV10", "starting_structure": "a guess, made by putting other elements into another crystal's structure, and relaxing or resizing it with learned potentials"}, "ground_state": {"method": "r²SCAN+rVV10", "program": "dft", "energy_above_hull_meV_per_atom": 5, "magnetic_order": "none"}, "notes_on_the_results": {"notes": ["Every transition is moved up by 0.52 eV, which makes the least direct gap 2.16 eV, as in HSE06. The band gap in HSE06 is 1.82 eV, and without phonons nothing is absorbed between the two.", "The transition across r²SCAN+rVV10's least direct gap, at a point near k = (−0.37, 0.28, 0.1), is weak: its Kane energy 2|p|²/m is 0.43 eV, as a mean over polarisations. The first transition at that point whose mean Kane energy is 1 eV or more lies 0.82 eV higher. But absorption is strong just above that gap, so the transition across the least direct gap doesn't describe the edge.", "Some polarisation reaches 1 per μm at 2.16 eV, and at 2.26 eV all of them do, a spread of 0.09 eV. The first polarisation lies nearly perpendicular to the bc plane and the last at 10° from b, 83° apart.", "Up to 9 eV, the mean ε₂, smoothed by 0.1 eV, has a peak of 17 at 3.2 eV.", "The mean index rises by 0.7708 from 656 to 486 nm, for an Abbe number of 3.7, which doesn't count, since the crystal absorbs at or near those wavelengths.", "Sunlight (AM1.5G) offers 19.1 mA/cm² above the band gap of 1.82 eV, of which a film 500 nm thick on a mirror, with no reflection at its front, absorbs 11.1 by direct transitions. With only the radiative loss of a perfect absorber with that gap, a film's efficiency would be 15.4%. With so indirect a gap a real film also absorbs with a phonon's help, as silicon does, and could be far more efficient."]}, "run_times": {"this_property": ["HSE06 single point with band energies (14 atoms, 48 k-points, bands at 9 k-points): 45 s on 32 vCPUs (Intel Xeon).", "r²SCAN+rVV10 single point with independent-particle optics (14 atoms, 60 k-points, 172 bands, k·p interpolation between the k-points): 59 s on 16 vCPUs (Intel Xeon).", "r²SCAN+rVV10 single point with independent-particle optics (14 atoms, 60 k-points, 1 k-point for the optics, 26 empty bands): 17 s on 16 vCPUs (Intel Xeon).", "Together these used 44 vCPU-minutes."]}}